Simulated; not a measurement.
{"formula": "Cs2Mn3S4", "space_group": "Ibam", "property": "Bader charges", "method": {"name": "r²SCAN+rVV10, with Bader's analysis of the density", "program": "our DFT code", "known_error": "In our tests on over 100 crystals, our DFT code's and VASP's mean charges of an element differed by 0.01 e in the median, and by about 0.3 e at most, in perchlorates, where our DFT code's match a calculation with all the electrons."}, "notes": ["A Bader charge is not an oxidation state: in a salt it's usually smaller, and in an alloy it also counts how the atoms share the space.", "Our own script averages the atoms' charges, and gives any maximum of the density on a bond between two like atoms of a non-metal or metalloid to those atoms.", "The remaining notes are on the crystal's structure and ground state.", "Without a U, the gap in r²SCAN+rVV10 of a compound with moments on an open d shell can be several times too narrow.", "r²SCAN+rVV10 can choose the wrong magnetic order, or give one to a crystal that really has none."], "caution": "The crystal's structure or ground state is in some doubt; see the notes after the results.", "structure": {"cell": {"a": 5.802, "b": 11.371, "c": 14.058}, "sites": [["Cs", "8j", 0.2331, 0.3797, 0], ["Mn", "4a", 0, 0, 0.25], ["Mn", "8g", 0, 0.262, 0.25], ["S", "16k", 0.2263, 0.1329, 0.1543]], "relaxed_in": "r²SCAN+rVV10", "starting_structure": "a measured one from the Crystallography Open Database"}, "values": {"mean_charges_e": {"Cs": 0.8, "Mn": 1.13, "S": -1.25}, "mean_basin_volumes_Å3": {"Cs": 34.4, "Mn": 13.4, "S": 30.7}}, "ground_state": {"method": "r²SCAN+rVV10", "program": "our DFT code", "energy_above_hull_meV_per_atom": 0, "magnetic_order": "antiferromagnetic"}, "notes_on_the_results": {"notes": ["The remaining notes are on the crystal's structure and ground state.", "Only estimates put some other structures of this formula higher, so one may still be lower. They rest partly on a stored DFT result in our DFT code's r²SCAN, shifted by a fit to the scale of our DFT code's r²SCAN+rVV10, and partly on a structure that a learned potential relaxed, and DFT didn't."]}, "run_times": {"this_property": ["Our DFT code, r²SCAN+rVV10 single point with Bader charges (18 atoms, 80 k-points, spin-polarised): 37 s on 16 vCPUs (AMD EPYC)."]}}